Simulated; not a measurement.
{"formula": "Mg0.857Zn0.143V2O6", "space_group": "C2/m", "property": "random alloy", "of": {"alloy": "Mg1-xZnxV2O6", "x": 0.143}, "method": {"name": "r²SCAN on a special quasirandom cell of 126 atoms, at 0 K and without the entropy of mixing; the gap is HSE06's without spin–orbit coupling, self-consistent on one k-point, plus what a dense mesh adds in the end members, and with degenerate band edges averaged", "program": "The DFT code, and icet 4.0 for the arrangement"}, "notes": ["A point with no name holds a band edge of an end member, and in the alloy may lie on a valley's slope.", "In our tests two codes' mixing energies differed by up to 1.3 meV per atom, which here would be 0.10 eV in the interaction parameter.", "The cell holds only 2 Zn atoms, so it is a rough stand-in for a random alloy, above all for the bowing.", "The distances are means over each shared site's 6 nearest atoms.", "The formation energy is relative to hcp Mg, hcp Zn, bcc V and O₂ molecules.", "The V₂O₅ on the hull lies 12 meV per atom below a measured form, which is in space group Pmmn (COD 2020756).", "Coordinates of k are in the reciprocal axes of the conventional cell."], "caution": "Some of these results are doubtful; see the notes after them.", "values": {"band_gap_eV": 4.1, "band_gap_with_spin_orbit_eV": 4.1, "gap_type": null, "valence_top_at": "zone-boundary point k = (0.5, 0.5, −0.5)", "conduction_bottom_at": "near k = (0.53, 0.38, −0.52)", "least_direct_gap_eV": 4.12, "gaps_to_the_conduction_edge_at_other_points_eV": {"zone-boundary point k = (0.5, 0.5, 0)": 4.14, "near k = (0.47, 0.36, 0.34)": 4.15, "zone-boundary point k = (0, 0, 0.5)": 4.25, "near k = (0.83, 0, −0.24)": 4.44}, "bowing_at_this_x_eV": 0.14, "end_members_gaps_in_this_structure_eV": {"MgV2O6": 4.16, "ZnV2O6": 3.82}, "mixing_energy_meV_per_atom": 0.2, "interaction_parameter_eV_per_shared_site": 0.014, "formation_energy_eV_per_atom": -2.615, "density_g_per_cm3": 3.75, "volume_Å3_per_atom": 11.21, "volume_above_vegards_law_percent": -0.1, "mean_nearest_neighbour_distances_Å": {"Mg–O": 2.13, "Zn–O": 2.13}}, "structure": {"cell": {"a": 9.315, "b": 3.445, "c": 6.761, "beta": 111.48}, "sites": [[{"Mg": 0.857, "Zn": 0.143}, "2a", 0, 0, 0], ["V", "4i", 0.195, 0, 0.6595], ["O", "4i", 0.0408, 0, 0.7264], ["O", "4i", 0.3082, 0, 0.4359], ["O", "4i", 0.3483, 0, 0.8859]], "relaxed_in": "r²SCAN", "starting_structure": "one between the relaxed MgV2O6 and ZnV2O6, both begun in the structure of MgV2O6, which is a measured one from the Crystallography Open Database"}, "ground_state": {"method": "r²SCAN", "program": "dft", "energy_above_hull_meV_per_atom": 12}, "notes_on_the_results": {"notes": ["The direct and indirect gaps are too close to tell which is the smaller.", "Among measured and predicted phases the hull is of MgV2O6 (C2/c), Zn2V2O7 (C2/c) and V2O5 (P4/n), and lies 12 meV per atom below the end members in this structure, from which the mixing energy is taken.", "The structure is the supercell's average, in MgV2O6's symmetry, and the atoms lie up to 0.05 Å from its sites. A learned potential took the relaxation's first steps, and DFT finished it.", "The MgV₂O₆ on the hull lies 13 meV per atom below a measured form, which is in space group C2/m (COD 1522587)."], "on_the_method": {"known_error": "In our tests on 35 oxides of early transition metals to which it gave over 4 eV, HSE06's gap was always wider than the measured one, mostly an edge of absorption, by 1.0 eV on average."}}, "run_times": {"this_property": ["r²SCAN single point, 4 runs (9 atoms): from 8 s (80 k-points, spin-polarised) to 9 s (450 k-points) on 4 vCPUs (AMD EPYC), summing to 35 s.", "r²SCAN relaxation, 3 runs (9 atoms): from 6 s (72 k-points, 6 steps) to 10 s (108 k-points, 6 steps) on 4 vCPUs (AMD EPYC), summing to 24 s.", "r²SCAN single point with band energies, 4 runs (9 atoms, 108 k-points): from 6 s (bands at 90 k-points) to 12 s (bands at 180 k-points) on 4 vCPUs (AMD EPYC), summing to 31 s.", "The learned potential PET-OMat, first guess at the structure, which DFT may not use (9 atoms): 13 s on 4 vCPUs (AMD EPYC).", "r²SCAN single point, 5 runs (9 atoms): from 7 s (112 k-points) to 15 s (480 k-points) on 4 vCPUs (AMD EPYC), summing to 50 s.", "r²SCAN relaxation, 3 runs (9 atoms): from 7 s (108 k-points, 2 steps) to 22 s (80 k-points, 15 steps) on 4 vCPUs (AMD EPYC), summing to 39 s.", "r²SCAN relaxation (126 atoms, 2×2×2 k-mesh, 7 steps): 92 s on 16 vCPUs (AMD EPYC).", "r²SCAN single point with band energies, 5 runs (9 atoms): from 5 s (14 k-points, bands at 7 k-points) to 14 s (108 k-points, bands at 166 k-points) on 4 vCPUs (AMD EPYC), summing to 38 s.", "r²SCAN single point with band energies (126 atoms, 1 k-point, bands at 11 k-points): 42 s on 16 vCPUs (AMD EPYC).", "The learned potential PET-MAD, relaxations of the shaken end members, with the choice of their supercell (126 atoms): 90 s on 4 vCPUs (AMD EPYC).", "HSE06 single point with band energies, 4 runs (9 atoms, bands at 7 k-points): from 12 s to 14 s (both of those: 108 k-points) on 16 vCPUs (AMD EPYC), summing to 52 s.", "icet and the learned potential PET-MAD, search for a special quasirandom structure, and its relaxation to start DFT from (126 atoms): 37 s on 4 vCPUs (AMD EPYC).", "r²SCAN+SOC single point with band energies, 2 runs (9 atoms, 14 k-points, bands at 7 k-points): 8 s each on 4 vCPUs (AMD EPYC).", "HSE06 single point with unfolded bands (126 atoms, 1 k-point, bands at 7 k-points): 51 min on 16 vCPUs (AMD EPYC).", "Together these used 15 vCPU-hours.", "Its runs, timed or not, include those on its pure end members."]}}